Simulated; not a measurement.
{"formula": "Sr6Os2ON6", "space_group": "R-3", "property": "a calculation that gave no result", "of": {"calculation": "the phonons' Boltzmann equation", "settings": {"functional": "r2SCAN", "temperature": 300, "grain": 100}}, "method": {"name": "the phonons' Boltzmann equation, for the crystal as relaxed in r²SCAN", "program": "dft"}, "notes": ["The remaining notes are on the crystal's structure and ground state.", "The magnetic orders were compared without spin–orbit coupling, which is strong on Os, and can change which is lowest.", "r²SCAN can give a metal moments that are too large, or that the real one lacks, and can choose the wrong order."], "caution": "The crystal's structure or ground state is in some doubt; see the notes after the results.", "structure": {"cell": {"a": 7.672, "c": 16.29}, "sites": [["Sr", "18f", 0.0185, 0.4314, 0.7475], ["Os", "6c", 0, 0, 0.2493], ["O", "3a", 0, 0, 0], ["N", "18f", 0.0118, 0.2438, 0.2482]], "relaxed_in": "r²SCAN", "starting_structure": "a calculated one, made by putting other elements into a structure from the Materials Project or the Crystallography Open Database and relaxing it with the learned potential PET-OMat"}, "ground_state": {"method": "r²SCAN", "program": "dft", "energy_above_hull_meV_per_atom": 0, "magnetic_order": "antiferromagnetic", "kind_of_order_is_decided_in_this_method": false}, "notes_on_the_results": {"notes": ["The conductivity isn't settled, since in 2 of the first 2 pairs of displaced supercells the electrons settled with other magnetic moments than the crystal's at rest. The supercells have other k-points and another smearing than the ground state, which can change a metal's moments too.", "The remaining notes are on the crystal's structure and ground state.", "The magnetic order is undecided, since the lowest states are too close to rank with confidence.", "The ground state's Fermi level lies about 0.2 eV below a gap of about 0.4 eV, with 2 holes between them for every 30 atoms.", "Spin–orbit coupling takes the ground state's density of states at the Fermi level from 0.30 to 0.17 per eV per atom."]}, "run_times": {"this_calculation": ["Drawing of randomly displaced supercells: 2 s on 4 vCPUs (AMD EPYC).", "r²SCAN single point, 4 runs (spin-polarised): from 5.7 min (90 atoms, 24 k-points) to 9.0 min (150 atoms, 12 k-points) on 16 vCPUs (Intel Xeon), summing to 28 min.", "Together these used 7.3 vCPU-hours."]}}